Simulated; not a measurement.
{"formula": "ScCoAl5", "space_group": "P4/mmm", "property": "phonon spectrum", "method": {"name": "harmonic phonons by finite displacements in r²SCAN", "program": "The DFT code for the forces and phonopy 4.13 for the interpolation, with our own scripts for the force constants and sums", "known_error": "In our tests on crystals that r²SCAN makes metals without moments, the entropy at 298 K was typically 2% from the measured one and at worst 13% too low (13 crystals), the highest optical frequency at Γ, without any longitudinal shift, typically 4% and at worst 14% (14), and the zone's boundary wasn't tested."}, "notes": ["The force constants are from frozen waves at 10 distinct wavevectors, on a superlattice that is at least 16 Å across.", "The electrons are smeared by 0.15 eV, which weakens any anomaly that comes from the Fermi surface.", "The sums over the modes are given whether or not the crystal survives to each temperature, and leave out anharmonicity, thermal expansion and the electrons' part.", "The k-points can move a metal's low modes far: in our tests a denser mesh raised one by half in one metal, and made a large imaginary one real in another.", "An instability that the Fermi surface causes between the calculated wavevectors could be missed, as could a weak one to a uniform strain.", "The Debye temperature is that of a Debye spectrum with the same mean frequency, and can lie far from the usual one, which rests on the sound waves.", "The dispersion's lines are in the reciprocal axes of the conventional cell, and run from Γ up to the wave that doubles the primitive cell. A point with * is interpolated, which is least sure for the lowest branches, and can make a real mode imaginary."], "structure": {"cell": {"a": 4.103, "c": 6.632}, "sites": [["Sc", "1a", 0, 0, 0], ["Co", "1b", 0, 0, 0.5], ["Al", "1c", 0.5, 0.5, 0], ["Al", "4i", 0, 0.5, 0.3056]], "relaxed_in": "r²SCAN", "starting_structure": "a calculated one from the Alexandria database"}, "values": {"has_imaginary_modes": false, "highest_frequency_cm-1": 398, "optical_frequencies_at_gamma_cm-1": [184, 184, 206, 206, 227, 236, 248, 248, 254, 311, 311, 313, 323, 323, 370, 370, 379, 393], "frequencies_at_zone_boundary_cm-1": {"M": [107, 147, 161, 197, 201, 201, 236, 236, 242, 260, 260, 276, 285, 288, 296, 306, 306, 373, 379, 392, 392], "Z": [112, 112, 114, 114, 156, 207, 224, 224, 244, 245, 253, 253, 296, 299, 299, 352, 352, 354, 354, 372, 397], "A": [118, 138, 163, 181, 181, 213, 224, 237, 237, 261, 261, 261, 278, 290, 295, 333, 333, 364, 373, 373, 387], "X": [127, 152, 175, 196, 201, 202, 206, 218, 232, 237, 270, 279, 280, 282, 292, 311, 330, 349, 362, 387, 390], "R": [150, 151, 180, 185, 185, 210, 217, 224, 232, 245, 256, 275, 278, 280, 295, 330, 332, 349, 367, 378, 386]}, "dispersion_cm-1": {"(ζ, 0, 0)": {"ζ = 0": [0, 0, 0, 184, 184, 206, 206, 227, 236, 248, 248, 254, 311, 311, 313, 323, 323, 370, 370, 379, 393], "ζ = 1/8*": [47, 47, 81, 179, 185, 208, 210, 227, 232, 246, 249, 255, 307, 308, 311, 321, 327, 365, 368, 381, 394], "ζ = 1/4*": [88, 93, 152, 174, 190, 210, 212, 218, 228, 244, 257, 259, 298, 299, 305, 317, 337, 355, 365, 383, 395], "ζ = 3/8*": [117, 132, 175, 197, 204, 204, 207, 209, 223, 240, 265, 271, 287, 288, 297, 313, 340, 345, 363, 385, 392], "ζ = 1/2": [127, 152, 175, 196, 201, 202, 206, 218, 232, 237, 270, 279, 280, 282, 292, 311, 330, 349, 362, 387, 390]}, "(ζ, ζ, 0)": {"ζ = 0": [0, 0, 0, 184, 184, 206, 206, 227, 236, 248, 248, 254, 311, 311, 313, 323, 323, 370, 370, 379, 393], "ζ = 1/8*": [66, 73, 108, 177, 183, 210, 214, 228, 228, 240, 254, 256, 301, 309, 309, 317, 334, 362, 367, 382, 396], "ζ = 1/4": [127, 132, 157, 183, 194, 207, 217, 225, 231, 232, 256, 259, 293, 295, 303, 303, 340, 356, 367, 388, 397], "ζ = 3/8*": [126, 154, 160, 190, 197, 210, 215, 235, 242, 244, 265, 275, 280, 289, 297, 301, 316, 370, 374, 391, 394], "ζ = 1/2": [107, 147, 161, 197, 201, 201, 236, 236, 242, 260, 260, 276, 285, 288, 296, 306, 306, 373, 379, 392, 392]}, "(0, 0, ζ)": {"ζ = 0": [0, 0, 0, 184, 184, 206, 206, 227, 236, 248, 248, 254, 311, 311, 313, 323, 323, 370, 370, 379, 393], "ζ = 1/8*": [29, 29, 50, 174, 174, 213, 213, 229, 236, 248, 248, 252, 308, 308, 310, 327, 327, 369, 369, 378, 393], "ζ = 1/4*": [58, 58, 97, 157, 157, 220, 220, 231, 235, 248, 249, 249, 304, 304, 304, 336, 336, 365, 365, 376, 395], "ζ = 3/8*": [86, 86, 136, 136, 137, 218, 224, 224, 242, 245, 252, 252, 299, 300, 300, 344, 344, 360, 360, 373, 397], "ζ = 1/2": [112, 112, 114, 114, 156, 207, 224, 224, 244, 245, 253, 253, 296, 299, 299, 352, 352, 354, 354, 372, 397]}}, "density_of_states": {"bin_width_cm-1": 20, "percent_of_modes": [0, 0, 0, 0, 1, 2, 3, 6, 5, 6, 8, 11, 8, 7, 9, 7, 5, 5, 7, 8]}, "mean_frequency_cm-1": 260, "mean_frequency_by_element_cm-1": {"Sc": 239, "Co": 225, "Al": 271}, "debye_temperature_of_the_mean_frequency_K": 499, "widest_gap_cm-1": 0, "zero_point_energy_meV_per_atom": 48.3, "vibrational_free_energy_meV_per_atom": {"50 K": 48, "100 K": 47, "200 K": 38, "298 K": 19, "600 K": -79, "1000 K": -266}, "vibrational_entropy_J_per_K_mol_atoms": {"50 K": 0.6, "100 K": 4.3, "200 K": 14.2, "298 K": 22.3, "600 K": 38.5, "1000 K": 51.0}, "isochoric_heat_capacity_J_per_K_mol_atoms": {"50 K": 2.1, "100 K": 9.5, "200 K": 18.6, "298 K": 21.7, "600 K": 24.1, "1000 K": 24.6}, "isochoric_specific_heat_at_298_K_J_per_g_K": 0.637, "mean_on_site_force_constant_N_per_m": {"Sc": 162, "Co": 194, "Al": 127}, "rms_displacement_along_one_axis_at_298_K_Å": {"Sc": 0.065, "Co": 0.063, "Al": 0.077}, "rms_displacement_along_one_axis_at_0_K_Å": {"Sc": 0.041, "Co": 0.038, "Al": 0.051}, "rms_displacement_by_axis_at_298_K_Å": {"Sc": {"c": 0.063, "perpendicular to c": 0.065}, "Co": {"c": 0.068, "perpendicular to c": 0.06}, "Al": {"c": 0.073, "perpendicular to c": 0.079}}}, "ground_state": {"method": "r²SCAN", "program": "dft", "energy_above_hull_meV_per_atom": 0, "magnetic_order": "none"}, "notes_on_the_results": {"notes": ["The zone's boundary is listed only where a wave doubles the cell. The softest mode there has 100% of its kinetic energy on Al, and moves the atoms mostly perpendicular to c. Al moves furthest.", "The spectrum has no gap wider than 6 cm⁻¹."]}, "run_times": {"this_property": ["r²SCAN single point (7 atoms, 864 k-points): 7 s on 4 vCPUs (AMD EPYC).", "r²SCAN single point, 43 runs: from 11 s (7 atoms, 864 k-points) to 2.0 min (28 atoms, 216 k-points) on 16 vCPUs, summing to 35 min.", "phonopy, phonon spectrum and thermal properties from given force constants (7 atoms): 1 s on 4 vCPUs (AMD EPYC).", "phonopy, phonon density of states from given force constants (7 atoms): 2 s on 4 vCPUs (AMD EPYC).", "phonopy, phonon dispersion from given force constants (7 atoms): 2 s on 4 vCPUs (AMD EPYC).", "Together these used 9.2 vCPU-hours."]}}